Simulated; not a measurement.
{"formula": "Ba3(BO3)2", "space_group": "Pnnm", "property": "relaxed structure and formation energy", "method": {"name": "r²SCAN", "program": "dft", "known_error": "On oxides and halides in our tests, it missed measured formation enthalpies by 0.07 eV per atom and volumes by 1% on average. Its competing phases and elements may have used any of our builds. Put on one zero, their energies agreed within 0.13 meV per atom in nine of ten, but about one magnetic run in fifty ended in another state."}, "notes": ["A learned potential took the relaxation's first steps, and DFT finished it. No distortion of lower symmetry was looked for, except any that an order of spins or orbitals brings, so the crystal may be unstable against one.", "The hull is built from a list of measured and predicted phases of these elements, in the same method. Most of those were relaxed by a learned potential and then loosely by DFT, which in a few left the potential's cell as it was.", "A label such as Ba1 counts that element's sites, in the structure's order.", "The formation energy is relative to bcc Ba, α-rhombohedral B and O₂ molecules.", "The relaxed crystal is itself among the listed phases, one from the Materials Project.", "The gap in r²SCAN is typically 20 to 30% too narrow, by our tests."], "values": {"formation_energy_eV_per_atom": -2.955, "energy_above_hull_meV_per_atom": 71, "cohesive_energy_eV_per_atom": 6.19, "band_gap_eV": 3.67, "gap_is_direct": true, "least_direct_gap_eV": 3.67, "density_g_per_cm3": 4.68, "volume_Å3_per_atom": 17.09, "magnetic_order": "none", "dimensions_of_bonding": 3, "is_polar": false, "nearest_neighbours_Å": {"B–O": 1.38, "Ba–O": 2.62}, "neighbours": {"Ba1": "6 O (2 at 2.62 and 4 at 2.71 Å)", "Ba2": "6 O at 2.71 Å", "B": "3 O (1 at 1.38 and 2 at 1.39 Å)", "O1": "1 B at 1.38 Å and 3 Ba (1 at 2.62 and 2 at 2.71 Å)", "O2": "1 B at 1.39 Å and 3 Ba at 2.71 Å"}, "shortest_distances_of_other_pairs_Å": {"Ba–Ba": 3.88}, "lowest_mixture_of_other_formulas": [{"formula": "Ba2B2O5", "space_group": "P2_1/c", "share_of_atoms": 0.818, "formation_energy_eV_per_atom": -2.974, "structure_is_from": "the Materials Project"}, {"formula": "BaO", "space_group": "Fm-3m", "share_of_atoms": 0.182, "formation_energy_eV_per_atom": -2.759, "structure_is_from": "the Materials Project"}], "energy_above_that_mixture_meV_per_atom": -20}, "structure": {"cell": {"a": 5.157, "b": 7.095, "c": 10.273}, "sites": [["Ba", "2a", 0, 0, 0], ["Ba", "4f", 0, 0.5, 0.1887], ["B", "4g", 0.4762, 0.2661, 0], ["O", "4g", 0.2648, 0.6849, 0], ["O", "8h", 0.1534, 0.7327, 0.3831]], "relaxed_in": "r²SCAN", "before_relaxation": {"source": "a calculated one from the Materials Project", "space_group": "Pnnm", "cell": {"a": 5.275, "b": 7.154, "c": 10.304}, "sites": [["Ba", "2a", 0, 0, 0], ["Ba", "4f", 0, 0.5, 0.1892], ["B", "4g", 0.4715, 0.2657, 0], ["O", "4g", 0.272, 0.6899, 0], ["O", "8h", 0.1583, 0.7345, 0.3826]]}}, "notes_on_the_results": {"notes": ["Through its 6 O, Ba1 shares edges with 4 Ba and 2 B, and corners with 4 Ba (Ba–O–Ba 98°) and 2 B. Through its 6 O, Ba2 shares edges with 3 Ba, and corners with 6 Ba (Ba–O–Ba 98 to 115°) and 6 B. Through its 3 O, B shares an edge with 1 Ba, and corners with 7 Ba.", "The crystal lies 71 meV per atom above another structure of this formula, one from our own calculations in space group C2/c. That structure has a formation energy of −3.026 eV per atom and 16.3 Å³ per atom, and is listed with 22 atoms in its primitive cell. On its own mesh of k-points, that structure's gap is 4.5 eV in r²SCAN.", "No moments survive from a start with parallel spins.", "The band gap is direct, at Γ."]}, "run_times": {"relaxation_and_ground_state": ["The learned potential PET-MAD, first guess at the structure, which DFT may not use (22 atoms): 17 s on 4 vCPUs (AMD EPYC).", "r²SCAN single point, 2 runs (22 atoms): 12 s (36 k-points, spin-polarised) and 17 s (108 k-points) on 4 vCPUs (AMD EPYC).", "r²SCAN relaxation (22 atoms, 36 k-points, 6 steps): 12 s on 16 vCPUs (Intel Xeon).", "r²SCAN single point with band energies (22 atoms, 36 k-points, bands at 63 k-points): 6 s on 16 vCPUs (AMD EPYC).", "r²SCAN single point with band energies (22 atoms, 36 k-points, bands at 4 k-points): 17 s on 4 vCPUs (Intel Xeon).", "Together these used 9.0 vCPU-minutes."]}}